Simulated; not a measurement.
{"formula": "Ga2GeTe", "space_group": "I-42d", "property": "lattice thermal conductivity", "of": {"temperature_K": 300}, "method": {"name": "the phonons' Boltzmann equation with three-phonon, four-phonon and isotope scattering, and wave-like tunnelling between branches, on forces from r²SCAN+rVV10", "program": "The DFT code, phono3py 4.13 and FourPhonon 1.3, with our own scripts for the force constants", "known_error": "In our test of r²SCAN near 300 K on 44 crystals that are bonded in three dimensions, it lay typically 13% above single crystals' measured values and 50% above polycrystals', and one in ten was off by a factor of 2."}, "notes": ["The crystal is taken as perfectly ordered, and any mixing of its elements on one kind of site, as in a solid solution, would usually lower the conductivity, and greatly if their masses differ widely.", "The conductivity is a mean over directions, for the perfect lattice as it is at 0 K, whether or not that survives to this temperature.", "The force constants were fitted to the forces in 140 randomly displaced supercells, with Born charges found by perturbation theory with r²SCAN.", "The strongest bonds set the cubic forces' share, which says little of a loosely held atom.", "The carriers' medians are weighted by the heat that each mode carries, and that of the free path needn't be the product of the other two. These medians follow whichever modes still carry the heat, so more scattering can raise them.", "Branches are counted from the lowest at each wavevector.", "The phonons' mesh has 1,210 wavevectors, and a listed mode's share of the heat is that of all its equivalent wavevectors together. The modes nearest Γ also stand for the longer waves that the mesh misses, so their shares, and those of the lowest frequencies, depend on the mesh.", "Tunnelling between branches is in the conductivity, and is left out of the shares of the heat and of the medians. Tunnelling isn't calculated again for any figure in grains, with one isotope or without four-phonon scattering.", "The grains' walls are taken to scatter every phonon.", "Wavevectors q are in the reciprocal axes of the conventional cell.", "The values leave out spin–orbit coupling.", "The remaining notes are on the crystal's structure and ground state.", "Without spin–orbit coupling, a narrow gap in r²SCAN+rVV10 of a compound of Sb, Te, Hg or Tl can be too wide as well as too narrow.", "With spin–orbit coupling a gap in r²SCAN+rVV10 is usually too narrow, so it needn't be nearer the real one than the gap without."], "values": {"conductivity_W_per_m_K": 11, "conductivity_by_axis_W_per_m_K": {"a": 11, "b": 11, "c": 9.6}, "isotopically_pure_conductivity_W_per_m_K": 11, "conductivity_in_100_nm_grains_W_per_m_K": 5.2, "lattice_thermal_diffusivity_mm2_per_s": 7.0, "isochoric_heat_capacity_MJ_per_m3_K": 1.5, "heat_carriers": {"median_free_path_nm": 91, "median_speed_km_per_s": 2.0, "median_lifetime_ps": 45, "percent_of_heat_capacity_that_carries_half_the_heat": 1.6}, "frequency_below_which_heat_is_carried_cm-1": {"50%": 45, "90%": 92}, "percent_of_heat_by_frequency_cm-1": {"0 to 20": 13, "20 to 40": 30, "40 to 60": 29, "60 to 80": 13, "80 to 100": 7, "100 to 120": 4, "over 120": 4}, "percent_of_heat_by_branch": {"1": 29, "2": 20, "3": 24, "4": 4, "5": 3, "6": 3, "7 to 24": 16}, "modes_that_carry_the_most_heat": [{"branch": 3, "at": "q = (1/11, 0, 0)", "equivalent_wavevectors": 4, "frequency_cm-1": 20, "speed_km_per_s": 4.0, "lifetime_ps": 300, "percent_of_heat": 5.3}, {"branch": 1, "at": "q = (1/11, 0, 1/5)", "equivalent_wavevectors": 8, "frequency_cm-1": 15, "speed_km_per_s": 2.0, "lifetime_ps": 530, "percent_of_heat": 4.2}, {"branch": 3, "at": "q = (1/11, 0, 1/5)", "equivalent_wavevectors": 8, "frequency_cm-1": 33, "speed_km_per_s": 4.2, "lifetime_ps": 69, "percent_of_heat": 2.5}, {"branch": 3, "at": "q = (0, 0, 1/5)", "equivalent_wavevectors": 2, "frequency_cm-1": 23, "speed_km_per_s": 4.0, "lifetime_ps": 220, "percent_of_heat": 2.2}, {"branch": 1, "at": "q = (1/11, 1/11, 0)", "equivalent_wavevectors": 4, "frequency_cm-1": 13, "speed_km_per_s": 1.9, "lifetime_ps": 620, "percent_of_heat": 2.1}, {"branch": 2, "at": "q = (1/11, 0, 0)", "equivalent_wavevectors": 4, "frequency_cm-1": 14, "speed_km_per_s": 2.7, "lifetime_ps": 260, "percent_of_heat": 2.0}, {"branch": 1, "at": "q = (1/11, 0, 0)", "equivalent_wavevectors": 4, "frequency_cm-1": 14, "speed_km_per_s": 2.7, "lifetime_ps": 230, "percent_of_heat": 1.8}, {"branch": 3, "at": "q = (2/11, 0, 0)", "equivalent_wavevectors": 4, "frequency_cm-1": 41, "speed_km_per_s": 3.9, "lifetime_ps": 130, "percent_of_heat": 1.6}], "heat_capacity_weighted_anharmonic_linewidth_percent_of_frequency": 0.9, "cubic_forces_at_classical_thermal_displacements_percent_of_harmonic": 18, "four_phonon_percent_of_heat_carrying_phonons_scattering": 11, "tunnelling_percent_of_conductivity": 1}, "structure": {"cell": {"a": 5.934, "c": 11.879}, "sites": [["Ga", "8d", 0.2056, 0.25, 0.125], ["Ge", "4a", 0, 0, 0], ["Te", "4b", 0, 0, 0.5]], "relaxed_in": "r²SCAN+rVV10", "starting_structure": "a calculated one from the Alexandria database"}, "ground_state": {"method": "r²SCAN+rVV10", "program": "dft", "energy_above_hull_meV_per_atom": 0, "magnetic_order": "none"}, "notes_on_the_results": {"notes": ["The conductivity would be 13% higher without four-phonon scattering, and unchanged in the relaxation-time approximation.", "Our own correction for the longest sound waves, which phono3py's mesh samples poorly, gives 11% of the conductivity.", "A separate calculation of its harmonic spectrum, by frozen waves, found no imaginary mode at its own wavevectors."]}, "run_times": {"this_property": ["Drawing of randomly displaced supercells: 1 s on 4 vCPUs (Intel Xeon).", "r²SCAN+rVV10 single point, 65 runs: from 8 s (24 atoms, 12 k-points) to 2.3 min (32 atoms, 12 k-points) on 4 vCPUs, summing to 35 min.", "r²SCAN+rVV10 single point, 2 runs (40 atoms): 3 s (9 k-points) and 3 s (16 k-points) on one H100 GPU.", "r²SCAN+rVV10 single point, 77 runs: from 6 s (24 atoms, 18 k-points) to 49 s (40 atoms, 16 k-points) on 16 vCPUs, summing to 15 min.", "r²SCAN DFPT permittivity and Born charges with their ground state (8 atoms, 200 k-points, further k-points of its own for the field's response): 8.3 min on 4 vCPUs (Intel Xeon Platinum 8259CL).", "phono3py and FourPhonon, phonon Boltzmann transport with three-phonon scattering and randomly sampled four-phonon processes, after a fit of force constants to given forces (8 atoms, 1,210 three-phonon q-points): 3.5 min on 16 vCPUs (Intel Xeon).", "Together these used 7.7 vCPU-hours and 6 s of an H100."]}}